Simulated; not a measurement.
{"step": "CH3OH* → CH3* + OH*", "covered_by": "(Cp)*, 3 in the cell, or 1.9 a nm²", "abbreviations": {"Cp": "cyclopentadienyl, C5H5"}, "face": "Ru(0001)", "about": "Part of a network of reactions for the thermal atomic layer deposition of Ru on itself. The slab was cut from the crystal at rev-vdW-DF2's lattice (a = 2.711, c = 4.276 Å), and is 6.4 Å thick, with its lowest 50% of atoms held. In rev-vdW-DF2's tests of this slab with Cl, CO and an adatom, a finer k-mesh than the energies' moved an energy of adsorption by up to 0.01 eV (0.5%), a wider cell (where the site was the same) by 0.01 eV (0.6%), and more held layers by 0.07 eV (3.3%), where the percentages are of those energies' mean size.", "method": "Plane-wave PAW DFT in our DFT code. rev-vdW-DF2 made the structures and vibrations, from starts that learned potentials proposed, and r²SCAN+rVV10, optB88-vdW and RPBE are single points on those structures. optB88-vdW is close kin to rev-vdW-DF2, so their agreement shows little. RPBE has no dispersion, so it binds large fragments too weakly, to the slab and to each other. A star marks what is adsorbed. Energies are electronic, with no zero-point energy unless they say so. PET-MAD ran with D3 dispersion. The slab is Ru100, with its lowest 50 atoms held, in a cell of 1.59 nm² by 22.5 Å, with a dipole correction. Its k-mesh is 2×2 shifted for structures and 3×3 shifted for energies, which are extrapolated from a Gaussian smearing of 0.2 eV. Each energy had a search for lower electronic states. rev-vdW-DF2's also tested for a magnet, and the other methods have spin only where it found one. In a bond or a structure the slab's atoms are marked (s) and the layer's (l), and z is from the slab's highest atom under the layer alone. Atoms count as bonded within 1.22 times the sum of their covalent radii plus 0.1 Å, and hollows of different stacking aren't told apart. Wavenumbers are with the slab held still, so by the reduced mass the stretch of a bond to one of its atoms is too low, by up to about half where that atom is much the lighter. The layer is held still too, so the stretch of a heavy atom's bond to one of its light atoms can be several times too low. The layer's copies are spectators, and whatever the equation names is added to them. Every structure has that same count, which stay whole on the slab but are arranged anew, and its energy is taken against the layer alone, as its own search arranged it, which needn't be the lowest way. What is added can squeeze the spectators into the rest of a small cell, which can cost more than on a wide face at this coverage. Only a metal atom that is added, bare or in a complex, may bond to spectators, and not if one of its ligands is their like. Any other bond to one counts as another species, and so as another step. Whether such a layer would form, or last at a process's temperature, isn't tested here. Each reactant and product is at its lowest found, in a cell of its own with the whole layer.", "the_layer_alone_in_rev-vdW-DF2": {"copies_by_their_bonds": {"C to 1 Ru (×5)": 3}}, "search": "The learned potential PET-MAD began 18 scans and 40 guesses with the bonds half made, tried tops in 112 further arrangements of the spectators, and refined the lowest. DFT tried 3 of its lowest paths, and a lower one may exist. Moves between sites, of the spectators too, are taken to be faster than the step.", "known_errors": ["Against 15 barriers of small molecules on Ru, Rh, Ir and NiAl, derived from measurements (three are those of functionals that match molecular beams, one of them RPBE), the mean absolute error was 0.41 eV (46% of the mean size) in rev-vdW-DF2, 0.50 (55%) in r²SCAN+rVV10, 0.35 (39%) in optB88-vdW and 0.16 (18%) in RPBE. On average rev-vdW-DF2 put the 7 from the gas 0.56 eV (77%) too low, the 5 splittings on the surface 0.29 eV (31%) too low and the 3 recombinations 0.28 eV (22%) too high. In rev-vdW-DF2, 29 differences between them of over 0.2 eV (0.87 on average) were 58% off, and 86% had the right sign. So rev-vdW-DF2 missed our pass mark (0.2 eV and 25%, with differences under 50% off and 85% right in sign). RPBE met it. Trends between faces are barely tested. No measured case had a halogen, a precursor or a large ligand, or was on Mo or a silicide.", "That check is of clean faces. Among spectators only two values were checked, water's binding among O on Ru and CO's barrier to burning among O on Rh (with 0.44 of a layer, against the measured 0.5), and the mean absolute error was 0.18 eV (20% of the mean size) in rev-vdW-DF2, 0.33 (37%) in r²SCAN+rVV10, 0.18 (21%) in optB88-vdW and 0.27 (30%) in RPBE. These are too few for a pass.", "A lower arrangement may exist. A fragment that is no step's reactant has seldom had such a start.", "Of 161 random states and tops on covered faces, a search twice as long from another seed found one lower by over 0.1 eV for 29 (18%), by 1.12 eV at most, and only a higher one for 25. It found one for 1 of the 2 that had none.", "In 14 random cases with no spin in the narrower cells, VASP's r²SCAN+rVV10 gave the saddles' heights over their two ends within 0.008 eV of this program's on average (1.0% of their mean size), and 0.04 eV at worst."], "outcome": "The top is a saddle that was converged on DFT's forces, with a negative curvature along its mode. DFT relaxations from its two sides gave the structures before and after it. Those could stop at 0.05 eV/Å, so either may be a shelf and no true minimum.", "top_above_the_reactants_eV": {"covered": {"rev-vdW-DF2": 1.62, "r²SCAN+rVV10": 1.8, "optB88-vdW": 1.59, "RPBE": 1.69, "range": "0.21 eV, 13% of their mean size (0.21 eV without RPBE)"}, "clean": {"rev-vdW-DF2": 1.68, "r²SCAN+rVV10": 1.83, "optB88-vdW": 1.67, "RPBE": 1.82}}, "top_above_the_free_molecule_eV": {"covered": {"rev-vdW-DF2": 1.03, "r²SCAN+rVV10": 1.04, "optB88-vdW": 0.96, "RPBE": 1.92, "range": "0.96 eV, 78% of their mean size (0.08 eV without RPBE)", "signs": "agree"}, "clean": {"rev-vdW-DF2": 0.92, "r²SCAN+rVV10": 0.91, "optB88-vdW": 0.88, "RPBE": 1.7}}, "top_above_the_products_eV": {"covered": {"rev-vdW-DF2": 2.52, "r²SCAN+rVV10": 2.84, "optB88-vdW": 2.39, "RPBE": 2.29, "range": "0.55 eV, 22% of their mean size (0.45 eV without RPBE)"}, "clean": {"rev-vdW-DF2": 2.64, "r²SCAN+rVV10": 2.95, "optB88-vdW": 2.5, "RPBE": 2.38}}, "reaction_energy_eV": {"covered": {"rev-vdW-DF2": -0.89, "r²SCAN+rVV10": -1.04, "optB88-vdW": -0.8, "RPBE": -0.61, "range": "0.43 eV, 51% of their mean size (0.24 eV without RPBE)", "signs": "agree"}, "clean": {"rev-vdW-DF2": -0.96, "r²SCAN+rVV10": -1.12, "optB88-vdW": -0.83, "RPBE": -0.56}}, "rise_of_the_top_from_the_clean_face_eV": {"rev-vdW-DF2": 0.1, "r²SCAN+rVV10": 0.13, "optB88-vdW": 0.08, "RPBE": 0.22, "range": "0.14 eV, 106% of their mean size (0.05 eV without RPBE)", "signs": "agree"}, "rates": {"about": "By transition-state theory, at kT/h over the highest in free energy of the top and the two sides, with no tunnelling, diffusion or count of equivalent paths. Where two fragments meet, a constant is per site, and is to be multiplied by both coverages. The adsorbate's atoms vibrate harmonically on a rigid slab, with imaginary modes and those under 50 cm⁻¹ raised to that, which understates the entropy of what is loosely bound. They leave out the layer's own vibrations and the entropy of its arrangements.", "°C": [200, 300, 400], "forward": {"rev-vdW-DF2_zero_point_change_to_the_top_eV": -0.18, "rev-vdW-DF2_prefactor_over_the_top_at_300_°C_per_s": "9.6e+12", "log10_rate_constant_per_s": {"rev-vdW-DF2": [-2.6, 0.2, 2.2], "r²SCAN+rVV10": [-4.5, -1.3, 0.9], "optB88-vdW": [-2.2, 0.6, 2.5], "RPBE": [-3.2, -0.3, 1.8], "range": [2.3, 1.9, 1.6], "range_without_RPBE": [2.3, 1.9, 1.6]}}, "backward": {"rev-vdW-DF2_zero_point_change_to_the_top_eV": -0.01, "rev-vdW-DF2_prefactor_over_the_top_at_300_°C_per_s": "8.5e+13", "log10_rate_constant_per_s": {"rev-vdW-DF2": [-12.8, -8.1, -4.8], "r²SCAN+rVV10": [-16.3, -11.0, -7.2], "optB88-vdW": [-11.5, -7.0, -3.8], "RPBE": [-10.5, -6.1, -3.1], "range": [5.8, 4.9, 4.1], "range_without_RPBE": [4.8, 4.0, 3.4]}}, "from_the_gas": {"about": "Of an ideal gas that is trapped at every collision, and then either leaves or takes this step, on 15 sites a nm². It assumes a free way to where the path begins, which may be a ready hole in the layer, so the real chance may be orders of magnitude lower.", "collisions_per_site_and_s_at_10_Pa": [14000.0, 13000.0, 12000.0], "log10_chance_per_collision_if_the_way_in_is_free": {"rev-vdW-DF2": [-13.0, -11.1, -9.8], "r²SCAN+rVV10": [-13.2, -11.3, -9.9], "optB88-vdW": [-12.4, -10.6, -9.3], "RPBE": [-22.6, -19.0, -16.5], "range": [10.2, 8.4, 7.2], "range_without_RPBE": [0.8, 0.7, 0.6]}}}, "in_rev-vdW-DF2": {"apart": {"CH3OH*": "O to 1 Ru", "CH3*": "C to 3 Ru", "OH*": "O to 2 Ru"}, "along_the_path": {"before": {"eV_against_the_top_on_the_structures_mesh": -1.47, "parting_C1–O5_Å": 1.44, "bonded": "O to 1 Ru"}, "top": {"eV_against_the_top_on_the_structures_mesh": 0.0, "parting_C1–O5_Å": 2.08, "bonded": "O to 2 Ru"}, "after": {"eV_against_the_top_on_the_structures_mesh": -2.01, "parting_C1–O5_Å": 3.1, "bonded": "C to 1 Ru; O to 3 Ru"}}, "at_the_top": {"bonds_to_the_slab_Å": {"O5–Ru(s)": [2.2, 2.22]}, "own_bonds_Å": {"C1–H2": 1.1, "C1–H3": 1.09, "C1–H4": 1.09, "O5–H6": 0.99}, "bader_charge_e": -0.38, "bader_charges_e": {"C1": -0.03, "H2": 0.03, "H3": 0.04, "H4": 0.04, "O5": -0.97, "H6": 0.51}, "work_function_eV": {"the_layer_alone": 3.97, "with_it": 3.79}, "wavenumbers_cm-1": "473i 86 106 122 145 202 324 498 566 636 665 877 1329 1359 2960 3112 3181 3334", "to_the_nearest_spectators_Å": ["H2–H(l) 2.23", "H3–H(l) 2.44", "H4–H(l) 3.00"], "structure_Å": "C1 0.00 0.00 2.77; H2 0.13 -0.93 2.22; H3 -0.98 0.16 3.22; H4 0.88 0.35 3.31; O5 -0.04 1.77 1.67; H6 0.04 2.59 2.23; Ru(s) -1.37 1.85 -0.11; Ru(s) 1.28 1.86 -0.08; H(l) 0.43 -3.14 2.34; H(l) -2.76 1.64 2.47; H(l) 3.47 -0.80 2.32"}}, "notes": ["Some of the clean face's values are from a cell of another width.", "In RPBE the reactant lies above the free molecule at this structure, so barriers and rates from that state mean little there."], "run_times": ["a search for a fragment's layers with the learned potential PET-MAD (180 atoms): 3,117 s on 16 vCPUs (AMD EPYC).", "anneals by molecular dynamics, and relaxations with a learned potential, and not DFT (130 atoms): 112 s on one shared H100.", "relaxations with a learned potential, and not DFT (130 atoms): 1 s on one shared H100.", "rev-vdW-DF2 relaxation of a slab in our DFT code, 4 runs (130 atoms): 353 to 556 s each on 16 vCPUs (AMD EPYC).", "rev-vdW-DF2 single point on a slab in our DFT code, with a search for lower electronic states, 4 runs (130 to 136 atoms): 76 to 1,208 s each on 16 vCPUs (AMD EPYC).", "a search for a fragment's poses with the learned potential PET-MAD (106 atoms): 218 s on 16 vCPUs (AMD EPYC).", "a search for a step's saddles with the learned potential PET-MAD, 2 runs (106 to 136 atoms): 4,759 to 7,180 s each on 16 vCPUs (Intel Xeon).", "a search for a fragment's poses among spectators with the learned potential PET-MAD (136 atoms): 586 s on 16 vCPUs (AMD EPYC).", "rev-vdW-DF2 search for a saddle and its ends in our DFT code, with the learned potential PET-MAD choosing the steps (136 atoms): 11,090 s on 16 vCPUs (AMD EPYC).", "r²SCAN+rVV10 single point on a slab in our DFT code, with a search for lower electronic states, 2 runs (130 to 136 atoms): 374 to 433 s each on 16 vCPUs (AMD EPYC).", "optB88-vdW single point on a slab in our DFT code, with a search for lower electronic states, 2 runs (130 to 136 atoms): 132 to 140 s each on 16 vCPUs (AMD EPYC, Intel Xeon).", "RPBE single point on a slab in our DFT code, with a search for lower electronic states, 2 runs (130 to 136 atoms): 126 to 140 s each on 16 vCPUs (AMD EPYC, Intel Xeon).", "rev-vdW-DF2 force constants of an adsorbate by finite differences in our DFT code (136 atoms): 1,301 s on 16 vCPUs (AMD EPYC)."]}